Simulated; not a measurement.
{"formula": "MoN2", "space_group": "P-6m2", "property": "lattice thermal conductivity", "of": {"temperature_K": 600}, "method": {"name": "the phonons' Boltzmann equation with three-phonon, four-phonon and isotope scattering, and wave-like tunnelling between branches, on forces from r²SCAN", "program": "The DFT code, phono3py 4.13 and FourPhonon 1.3, with our own scripts for the force constants", "known_error": "In our test of r²SCAN near 300 K on 44 crystals that are bonded in three dimensions, it lay typically 13% above single crystals' measured values and 50% above polycrystals', and one in ten was off by a factor of 2."}, "notes": ["The conductivity is a mean over directions, for the perfect lattice as it is at 0 K, whether or not that survives to this temperature.", "The force constants were fitted to the forces in 96 randomly displaced supercells, with Born charges found by perturbation theory with r²SCAN.", "The strongest bonds set the cubic forces' share, which says little of a loosely held atom.", "The carriers' medians are weighted by the heat that each mode carries, and that of the free path needn't be the product of the other two. These medians follow whichever modes still carry the heat, so more scattering can raise them.", "Branches are counted from the lowest at each wavevector.", "The phonons' mesh has 5,415 wavevectors, and a listed mode's share of the heat is that of all its equivalent wavevectors together. The modes nearest Γ also stand for the longer waves that the mesh misses, so their shares, and those of the lowest frequencies, depend on the mesh.", "The grains' walls are taken to scatter every phonon. The values by axis within one grain have the bulk crystal's tunnelling.", "Wavevectors q are in the reciprocal axes of the conventional cell."], "caution": "The crystal's structure or ground state is in some doubt; see the notes after the results.", "structure": {"cell": {"a": 2.906, "c": 3.876}, "sites": [["Mo", "1a", 0, 0, 0], ["N", "2h", "1/3", "2/3", 0.3205]], "relaxed_in": "r²SCAN", "starting_structure": "a calculated one from the Open Quantum Materials Database"}, "values": {"conductivity_W_per_m_K": 72, "conductivity_by_axis_W_per_m_K": {"a": 68, "b": 68, "c": 80}, "isotopically_pure_conductivity_W_per_m_K": 85, "conductivity_in_100_nm_grains_W_per_m_K": 34, "conductivity_by_axis_within_one_100_nm_grain_W_per_m_K": {"a": 35, "b": 35, "c": 32}, "frequency_below_which_heat_is_carried_in_100_nm_grains_cm-1": {"50%": 210, "90%": 313}, "percent_of_heat_by_the_lowest_three_branches_in_100_nm_grains": 94, "lattice_thermal_diffusivity_mm2_per_s": 19, "isochoric_heat_capacity_MJ_per_m3_K": 3.76, "heat_carriers": {"median_free_path_nm": 91, "median_speed_km_per_s": 5.4, "median_lifetime_ps": 16, "percent_of_heat_capacity_that_carries_half_the_heat": 1.6}, "frequency_below_which_heat_is_carried_cm-1": {"50%": 157, "90%": 277}, "percent_of_heat_by_frequency_cm-1": {"0 to 50": 12, "50 to 100": 17, "100 to 150": 18, "150 to 200": 19, "200 to 250": 18, "250 to 300": 11, "300 to 350": 3, "over 350": 3}, "percent_of_heat_by_branch": {"1": 30, "2": 36, "3": 31, "4": 0, "5": 1, "6": 1, "7 to 9": 1}, "modes_that_carry_the_most_heat": [{"branch": 2, "at": "q = (1/19, 0, 0)", "equivalent_wavevectors": 6, "frequency_cm-1": 38, "speed_km_per_s": 5.5, "lifetime_ps": 290, "percent_of_heat": 3.6}, {"branch": 2, "at": "q = (1/19, 0, 1/15)", "equivalent_wavevectors": 12, "frequency_cm-1": 55, "speed_km_per_s": 6.1, "lifetime_ps": 130, "percent_of_heat": 3.4}, {"branch": 3, "at": "q = (1/19, 0, 1/15)", "equivalent_wavevectors": 12, "frequency_cm-1": 87, "speed_km_per_s": 9.9, "lifetime_ps": 38, "percent_of_heat": 2.6}, {"branch": 3, "at": "q = (1/19, 0, 0)", "equivalent_wavevectors": 6, "frequency_cm-1": 61, "speed_km_per_s": 8.7, "lifetime_ps": 79, "percent_of_heat": 2.6}, {"branch": 1, "at": "q = (0, 0, 1/15)", "equivalent_wavevectors": 2, "frequency_cm-1": 31, "speed_km_per_s": 5.4, "lifetime_ps": 720, "percent_of_heat": 2.6}, {"branch": 2, "at": "q = (0, 0, 1/15)", "equivalent_wavevectors": 2, "frequency_cm-1": 31, "speed_km_per_s": 5.4, "lifetime_ps": 720, "percent_of_heat": 2.6}, {"branch": 3, "at": "q = (1/19, 0, 2/15)", "equivalent_wavevectors": 12, "frequency_cm-1": 143, "speed_km_per_s": 11, "lifetime_ps": 38, "percent_of_heat": 2.4}, {"branch": 1, "at": "q = (1/19, 0, 1/15)", "equivalent_wavevectors": 12, "frequency_cm-1": 47, "speed_km_per_s": 5.2, "lifetime_ps": 98, "percent_of_heat": 1.8}], "heat_capacity_weighted_anharmonic_linewidth_percent_of_frequency": 0.61, "cubic_forces_at_classical_thermal_displacements_percent_of_harmonic": 14, "four_phonon_percent_of_heat_carrying_phonons_scattering": 2, "tunnelling_percent_of_conductivity": 0}, "ground_state": {"method": "r²SCAN", "program": "dft", "energy_above_hull_meV_per_atom": 41, "magnetic_order": "none"}, "notes_on_the_results": {"notes": ["The conductivity would be 3% higher without four-phonon scattering, and 3% lower in the relaxation-time approximation.", "Our own correction for the longest sound waves, which phono3py's mesh samples poorly, gives 9% of the conductivity.", "By the fitted force constants, the lowest optical mode at Γ is 569 cm⁻¹, moving the atoms mostly perpendicular to c, with 77% of its kinetic energy on N and 23% on Mo; and the lowest mode of the waves that double the cell, at A, is 159 cm⁻¹, moving the atoms mostly perpendicular to c, with 89% of its kinetic energy on Mo and 11% on N.", "A separate calculation of its harmonic spectrum, by frozen waves, found no imaginary mode at its own wavevectors.", "The remaining notes are on the crystal's structure and ground state.", "Another structure of this formula, one built by analogy in space group P6_3/mmc, lies 10 meV per atom below the crystal.", "At its size, the gap in r²SCAN is typically 20 to 40% too narrow, by our tests, and can be under half the real one."]}, "run_times": {"this_property": ["Drawing of randomly displaced supercells: 1 s on 4 vCPUs (Intel Xeon).", "r²SCAN single point, 96 runs: from 8 s (18 atoms, 36 k-points) to 21 s (30 atoms, 24 k-points) on 4 vCPUs (AMD EPYC), summing to 22 min.", "r²SCAN single point, 4 runs (30 atoms): from 7 s to 11 s (both of those: 48 k-points) on 16 vCPUs (AMD EPYC), summing to 38 s.", "r²SCAN DFPT permittivity and Born charges with their ground state (3 atoms, 968 k-points, further k-points of its own for the field's response): 21 s on 4 vCPUs (AMD EPYC 7R43).", "phono3py and FourPhonon, phonon Boltzmann transport with three-phonon scattering and randomly sampled four-phonon processes, after a fit of force constants to given forces (3 atoms, 5,415 three-phonon q-points): 3.6 min on 16 vCPUs (AMD EPYC).", "Together these used 2.6 vCPU-hours."]}}